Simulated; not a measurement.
{"formula": "La3Ru2Zn", "space_group": "P4/mmm", "property": "Bader charges", "method": {"name": "r²SCAN, with Bader's analysis of the density", "program": "our DFT code", "known_error": "In our tests on over 100 crystals, our DFT code's and VASP's mean charges of an element differed by 0.01 e in the median, and by about 0.3 e at most, in perchlorates, where our DFT code's match a calculation with all the electrons."}, "notes": ["Sites are numbered by element in the order of the structure's list, and are given only where an element's atoms differ by 0.05 e or more.", "A Bader charge is not an oxidation state: in a salt it's usually smaller, and in an alloy it also counts how the atoms share the space.", "Our own script averages the atoms' charges, and gives any maximum of the density on a bond between two like atoms of a non-metal or metalloid to those atoms.", "Electrons between the atoms, as in an electride, count as an atom's unless the density has a maximum there."], "structure": {"cell": {"a": 3.563, "c": 11.278}, "sites": [["La", "1a", 0, 0, 0], ["La", "2g", 0, 0, 0.314], ["Ru", "2h", 0.5, 0.5, 0.1655], ["Zn", "1d", 0.5, 0.5, 0.5]], "relaxed_in": "r²SCAN", "starting_structure": "a calculated one from the Alexandria database"}, "values": {"mean_charges_e": {"La": 1.19, "Ru": -1.39, "Zn": -0.8}, "charges_of_unlike_sites_e": {"La1": 1.23, "La2": 1.17}, "mean_basin_volumes_Å3": {"La": 22.1, "Ru": 25.6, "Zn": 25.6}}, "ground_state": {"method": "r²SCAN", "program": "our DFT code", "energy_above_hull_meV_per_atom": 182, "magnetic_order": "none"}, "run_times": {"this_property": ["Our DFT code, r²SCAN single point with Bader charges (6 atoms, 588 k-points): 33 s on 4 vCPUs (Intel Xeon)."]}}